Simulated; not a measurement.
{"formula": "BaSi2O5", "space_group": "Pnma", "property": "the electronic and static permittivities, Born charges and optical vibrations at Γ", "method": {"name": "a repeat of the dielectric response, starting from the crystal as relaxed in r²SCAN", "program": "VASP 6.6.1", "run_in": "r²SCAN", "the_first_calculation_was_run_in": "r²SCAN", "as_run": ["VASP calculated the response to a field from finite fields, and the vibrations at Γ from displacements in r²SCAN, for the crystal as our DFT code relaxed it."], "by_quantity": ["birefringence: r²SCAN, of the electrons alone, at long wavelengths; in size", "refractive index: r²SCAN, of the electrons alone, at long wavelengths"], "the_first_calculation_in_general": "Perturbation theory gives the electronic permittivity and, except in most magnets, the Born charges. Where it can't take the ground state's functional, another stands in. Harmonic vibrations give the ions' part. Against measurements, r²SCAN's electronic permittivity was typically 5% off (HSE06's 2%), at worst 31% high or 66% low, and the top frequency 3%. Across 120 crystals, r²SCAN's static permittivity was typically 4% off below 20, and 21% above. Our DFT code gives the electrons' response and force constants. A repeat uses VASP. Our own scripts take slopes where runs give only forces or Berry phases, impose symmetry and sum rules, find the modes, and apply Gonze and Lee's formulas.", "caveats": ["VASP's response to a field is on a fixed k-mesh, and unlike our DFT code's has no test of its own error."]}, "notes": ["VASP calculated the response to a field from finite fields, and the vibrations at Γ from displacements in r²SCAN, for the crystal as our DFT code relaxed it.", "VASP's response to a field is on a fixed k-mesh, and unlike our DFT code's has no test of its own error. We set its finite fields up to 2.5 times as strong as those from which VASP warns of tunnelling."], "structure": {"cell": {"a": 13.56, "b": 7.699, "c": 4.632}, "sites": [["Ba", "4c", 0.0437, 0.25, 0.2155], ["Si", "8d", 0.1834, 0.5481, 0.6378], ["O", "4c", 0.3383, 0.25, 0.0446], ["O", "8d", 0.0865, 0.0374, 0.7618], ["O", "8d", 0.219, 0.0541, 0.3458]], "relaxed_in": "r²SCAN", "starting_structure": "a measured one from the Crystallography Open Database"}, "values": {"electronic_permittivity": 2.63, "static_permittivity": 7.7, "refractive_index": 1.621, "birefringence": 0.028, "lowest_optical_vibration_at_Γ_in_cm⁻¹": 52, "highest_vibration_at_Γ_without_the_longitudinal_shift_in_cm⁻¹": 1174, "highest_vibration_at_Γ_with_the_longitudinal_shift_in_cm⁻¹": 1175}, "notes_on_the_results": {"notes": ["Electronic permittivity ε∞, with the ions held: 2.66 along a, 2.64 along b and 2.57 along c, with a mean of 2.63. Well below the gap and above the vibrations, the mean gives a refractive index of 1.621, and the birefringence is 0.028.", "Born charges in e, as means over directions: Ba +2.63, Si +3.11, O1 −1.79 (principal values −2.92, −1.37 and −1.08), O2 −1.75 (principal values −2.10, −1.68 and −1.48), O3 −1.78 (principal values −2.76, −1.54 and −1.03).", "Static permittivity, with the ions free and the cell held: 6.44 along a, 8.21 along b and 8.43 along c, with a mean of 7.70. Of the 5.07 that the ions add to the mean, 1.23 comes from the vibration at 92 cm⁻¹ (kinetic energy 51% Ba, 29% O and 20% Si), 1.17 from that at 110 cm⁻¹ (49% Ba, 31% O and 20% Si) and 0.56 from that at 133 cm⁻¹ (57% O, 32% Ba and 11% Si). The polar vibrations' mean frequency, weighted by what each adds and taken over inverse squares, is 129 cm⁻¹.", "Optical vibrations at Γ, without the longitudinal shift, run from 52 to 1174 cm⁻¹, and number 93. The lowest one's kinetic energy is 70% O and 27% Si, and the highest one's 62% O and 38% Si. With the field that a long polar wave brings, the highest frequency in any direction is 1175 cm⁻¹."]}, "run_times": {"this_calculation": ["VASP, r²SCAN finite-field permittivity and Born charges with their ground state (32 atoms, 24 k-points): 1.7 h on 16 vCPUs (AMD EPYC).", "VASP, r²SCAN forces in one displaced cell for Γ phonons, 26 runs (32 atoms, 24 k-points): 3.0 to 9.1 min each on 16 vCPUs, summing to 2.1 h.", "Together these used 61 vCPU-hours."]}}